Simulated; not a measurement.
{"material": "amorphous Si₅₉N₄₁ at 2.867 g/cm³", "family": "covalent amorphous films", "design": {"base": "Si", "second": "N", "second_percent": 41, "third": null, "third_percent": 0, "fourth": null, "fourth_percent": 0, "packing": 104}, "nominal_atomic_percent": {"N": 41.0, "Si": 59.0}, "method": "One cell of this glass, which learned potentials quenched from the melt and DFT then relaxed. One cell's values scatter about the glass's. Springs hindered gas molecules from forming while it was hot, and where there is Si they also hinder any O from bonding to C or H. The density is an input. So fast a quench leaves far more dangling bonds than a real film has, and the composition may really crystallise or unmix. VASP then calculated the cells in r²SCAN+rVV10 at one k-point, without spin. A cell counts as relaxed if no force is over 0.15 eV/Å. A learned potential proposes how the ions follow a strain or a field, and directions in which it slides are pinned. That can leave one cell's modulus a fifth too high. The moduli are Voigt's averages, an upper bound. Neighbours are counted within 0.4 Å of the sum of their covalent radii but not across four-membered rings, and their means are over the atoms other than hydrogen. The mean bond length averages each kind of bond's median, and leaves out bonds to hydrogen. The formation energy is from the elements' crystals and molecules, whose runs had their own cutoff and k-meshes, with no correction. The electrons' responses are plain r²SCAN's. The spectrum is of independent electrons on a finer mesh, with the empty bands raised by HSE06's shift. The index is at 633 nm, from ε∞ in a finite field, with that spectrum's dispersion. A defect's absorption can pull a cell's index below √ε∞.", "check_against_measurements": {"summary": "Against measurements on deposited films, at their measured densities, this method's mean error, and its root-mean-square error in a change, were: Young's modulus 15% high and 31% (9 cases, and 4 with no value); index 31% high and 76% (10 cases, and 7 with no value); dielectric constant κ 4% low and 23% (13 cases, and 1 with no value). Over amorphous materials of all sorts, they were 1% high and 2% for 50 bond lengths, and 1% high and 13% for 53 coordination numbers. The index did no better than predicting no change. No formation energy or thermal conductivity was compared.", "properties": {"Young's modulus": {"bar": "missed, with an error in a change of 31%, against a bar of 22% and 143% for predicting no change", "least_change_taken_as_resolved": "37%"}, "dielectric constant κ": {"bar": "missed, with an error in a change of 23%, against a bar of 15% and 40% for predicting no change", "least_change_taken_as_resolved": "27%"}, "mean bond length": {"bar": "missed, with an error in a change of 2.7% among films, against a bar of 2% and 22% for predicting no change", "least_change_taken_as_resolved": "4%"}, "mean coordination number": {"bar": "missed, with an error in a change of 13% (15% among films), against a bar of 10% and 69% for predicting no change", "least_change_taken_as_resolved": "17%"}}, "failed": {"refractive index": "an error in a change of 76%, against a bar of 3.5% and 18% for predicting no change"}}, "atoms_in_the_cell": {"N": 40, "Si": 58}, "density_g_per_cm3": 2.867, "youngs_modulus_gpa": 199.796, "mean_coordination": 3.633, "mean_bond_length_angstrom": 1.95, "formation_energy_ev_per_atom": -0.62, "pressure_gpa": 1.289, "bulk_modulus_gpa": 135.303, "shear_modulus_gpa": 79.67, "hse06_gap_between_levels_at_gamma_ev": 0.658, "failures": ["It gave no response to a field. Its Born charges missed their sum rule by over 0.1 e an atom, as a stalled run's can, and it is left out."], "structure_from_the_learned_potential": {"cubic_cell_side_angstrom": 10.824, "positions_angstrom": {"N": [[7.478, 7.12, 3.868], [4.332, 0.549, 2.051], [9.757, 10.486, 6.302], [8.228, 6.029, 10.357], [1.104, 5.104, 3.203], [0.096, 10.758, 9.847], [1.447, 9.389, 5.528], [7.565, 8.783, 6.161], [5.899, 9.095, 2.595], [8.216, 8.819, 1.717], [9.373, 6.794, 7.858], [1.845, 0.933, 0.829], [9.42, 5.577, 5.059], [2.97, 8.88, 1.833], [8.008, 1.714, 5.877], [1.495, 2.29, 9.331], [9.744, 1.447, 1.056], [7.651, 0.076, 8.053], [9.745, 1.937, 8.106], [9.937, 8.177, 10.337], [7.042, 6.005, 6.566], [5.111, 9.613, 0.015], [1.92, 0.193, 3.357], [7.071, 0.732, 1.641], [7.182, 8.303, 9.026], [3.252, 3.315, 10.592], [1.265, 0.437, 7.492], [8.167, 10.626, 3.933], [1.23, 6.454, 0.682], [5.389, 3.063, 1.369], [9.835, 8.341, 4.617], [7.981, 3.125, 0.586], [8.791, 2.867, 3.414], [10.182, 4.346, 1.158], [2.845, 2.877, 2.501], [6.155, 1.87, 3.85], [9.973, 6.912, 2.348], [0.168, 9.636, 1.459], [2.178, 8.471, 10.039], [0.43, 8.726, 8.016]], "Si": [[5.691, 1.605, 2.22], [0.454, 2.623, 5.149], [0.377, 1.194, 8.716], [8.794, 9.573, 5.214], [9.282, 3.016, 1.752], [3.73, 6.756, 7.245], [6.458, 3.845, 0.247], [4.553, 9.675, 1.656], [6.899, 1.076, 9.241], [6.118, 3.257, 8.54], [3.471, 4.368, 7.325], [3.816, 4.389, 4.954], [1.648, 6.064, 6.398], [4.266, 6.064, 1.389], [0.243, 5.656, 1.856], [9.54, 4.842, 10.364], [0.277, 7.022, 7.922], [4.035, 6.376, 3.699], [6.562, 6.226, 0.46], [9.229, 3.832, 4.863], [2.747, 1.65, 10.354], [2.583, 7.575, 0.685], [4.766, 10.215, 5.305], [2.738, 1.183, 2.26], [8.832, 0.864, 7.09], [6.949, 7.683, 2.286], [6.927, 9.381, 7.674], [0.202, 0.378, 0.674], [9.648, 3.735, 8.206], [3.798, 3.78, 1.315], [5.869, 5.657, 7.85], [7.348, 3.299, 6.325], [4.567, 7.889, 5.345], [2.159, 3.904, 9.347], [7.827, 1.496, 4.181], [1.796, 6.387, 4.157], [9.188, 6.898, 3.936], [2.11, 1.519, 6.44], [4.581, 10.034, 7.676], [8.095, 1.38, 0.386], [1.517, 9.525, 2.543], [3.553, 8.268, 8.94], [4.762, 0.22, 9.802], [5.421, 2.779, 5.137], [0.723, 8.409, 4.318], [5.694, 8.094, 9.998], [0.486, 9.914, 6.812], [2.531, 10.632, 4.937], [8.739, 5.602, 6.752], [9.789, 8.354, 1.265], [1.939, 3.679, 3.745], [7.382, 10.09, 2.481], [0.497, 9.08, 9.674], [8.645, 7.389, 9.376], [0.907, 4.009, 6.98], [4.415, 1.912, 7.139], [6.77, 7.376, 5.461], [0.818, 5.808, 9.886]]}}, "structure_relaxed_by_dft": {"cubic_cell_side_angstrom": 10.824, "positions_angstrom": {"N": [[7.482, 7.119, 3.845], [4.338, 0.558, 2.015], [9.735, 10.483, 6.339], [8.253, 6.052, 10.373], [1.092, 5.1, 3.208], [0.124, 10.758, 9.853], [1.426, 9.439, 5.52], [7.554, 8.79, 6.144], [5.916, 9.081, 2.569], [8.242, 8.829, 1.715], [9.397, 6.81, 7.848], [1.849, 0.953, 0.833], [9.437, 5.586, 5.032], [2.976, 8.889, 1.848], [8.012, 1.742, 5.865], [1.476, 2.313, 9.349], [9.738, 1.436, 1.051], [7.623, 0.101, 8.045], [9.722, 1.95, 8.134], [9.962, 8.19, 10.334], [7.068, 6.009, 6.559], [5.101, 9.588, 0.011], [1.949, 0.2, 3.37], [7.083, 0.735, 1.643], [7.203, 8.323, 9.025], [3.26, 3.31, 10.614], [1.244, 0.476, 7.493], [8.18, 10.63, 3.931], [1.237, 6.462, 0.693], [5.401, 3.07, 1.375], [9.834, 8.348, 4.634], [7.978, 3.099, 0.554], [8.715, 2.892, 3.372], [10.163, 4.358, 1.16], [2.846, 2.886, 2.511], [6.138, 1.851, 3.858], [9.995, 6.934, 2.343], [0.197, 9.642, 1.461], [2.22, 8.458, 10.057], [0.484, 8.733, 8.022]], "Si": [[5.7, 1.607, 2.218], [0.324, 2.491, 5.009], [0.362, 1.21, 8.735], [8.796, 9.581, 5.22], [9.264, 3.018, 1.73], [3.762, 6.634, 7.279], [6.463, 3.84, 0.237], [4.559, 9.674, 1.663], [6.858, 1.078, 9.242], [6.194, 3.287, 8.524], [3.222, 4.258, 7.303], [3.793, 4.313, 4.949], [1.594, 6.012, 6.387], [4.291, 6.074, 1.44], [0.238, 5.657, 1.854], [9.543, 4.843, 10.357], [0.3, 7.035, 7.934], [3.988, 6.359, 3.751], [6.593, 6.221, 0.438], [9.215, 3.848, 4.806], [2.752, 1.643, 10.341], [2.611, 7.566, 0.716], [4.764, 10.198, 5.28], [2.749, 1.19, 2.26], [8.817, 0.89, 7.093], [6.962, 7.67, 2.254], [6.926, 9.391, 7.662], [0.215, 0.384, 0.677], [9.688, 3.743, 8.192], [3.809, 3.788, 1.334], [6.019, 5.743, 7.959], [7.343, 3.35, 6.266], [4.55, 7.851, 5.399], [2.142, 3.924, 9.424], [7.821, 1.493, 4.17], [1.752, 6.388, 4.179], [9.198, 6.916, 3.924], [2.034, 1.616, 6.452], [4.587, 9.997, 7.642], [8.1, 1.358, 0.364], [1.529, 9.534, 2.566], [3.556, 8.25, 8.911], [4.738, 0.176, 9.805], [5.412, 2.736, 5.167], [0.711, 8.425, 4.334], [5.708, 8.082, 10.005], [0.479, 9.934, 6.827], [2.53, 10.68, 4.971], [8.776, 5.6, 6.747], [9.81, 8.363, 1.263], [1.891, 3.65, 3.754], [7.399, 10.089, 2.475], [0.539, 9.078, 9.688], [8.674, 7.402, 9.374], [0.862, 3.892, 6.847], [4.446, 1.918, 7.212], [6.77, 7.377, 5.44], [0.81, 5.837, 9.907]]}}, "run_times": ["melt and quenches on learned NEPs in LAMMPS, and an anneal on PET-MAD-S 1.6, 6 runs (98 to 102 atoms): 4,929 to 5,616 s each on 4 vCPUs (AMD EPYC).", "r²SCAN+rVV10 relaxation in VASP, 6 runs (98 to 102 atoms): 346 to 936 s each on 16 vCPUs (AMD EPYC).", "r²SCAN response to a field in VASP, 4 runs (98 to 102 atoms): 1,122 to 3,395 s each on 16 vCPUs (AMD EPYC, Intel Xeon).", "r²SCAN+rVV10 force constants in VASP, 3 runs (98 to 102 atoms): 453 to 677 s each on 16 vCPUs (AMD EPYC, Intel Xeon).", "r²SCAN+rVV10 elastic constants in VASP, 6 runs (98 to 102 atoms): 634 to 1,104 s each on 16 vCPUs (AMD EPYC, Intel Xeon).", "HSE06 levels in VASP, 4 runs (98 to 102 atoms): 80 to 117 s each on 16 vCPUs (AMD EPYC).", "r²SCAN optical spectrum in VASP, 4 runs (98 to 102 atoms): 339 to 485 s each on 16 vCPUs (AMD EPYC).", "a step, with no result: 6,990 s on 16 vCPUs (AMD EPYC)."]}